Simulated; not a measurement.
{"formula": "Ag4AuZn3", "space_group": "Pmm2", "property": "orbital make-up of the electronic states", "method": {"name": "r²SCAN, with Löwdin's projections of the states", "program": "our DFT code", "known_error": "In our tests on 61 crystals, our DFT code and VASP agreed within 0.05 eV on a centre and 1 point on a share nine times in ten, but another choice of orbitals often changes a share by 10 to 60% of itself, and typically moves a centre by 0.1 eV, or by 0.3 for an early metal's d and 0.7 for a metal's p."}, "notes": ["Our DFT code projects the states on free atoms' orbitals, made orthogonal by Löwdin's method, and our own script averages over energy, so counts and shares are approximate.", "A shell's centre is the mean energy of the middle 80% of its filled states, over all its element's atoms, and its marks are the means around their 10% and 90% points. Its count includes its share of the bonds, so a formally empty shell has one too.", "In our tests against measurement (in arXiv:1505.05245 and arXiv:2007.11150), r²SCAN put the d states of Zn and Cd 1.6 to 3.2 eV too high.", "Energies are from the Fermi level, and states are counted down to −12 eV, or −17 for Zn 3d. A shell may have gaps between its marks, so its centre is a mean and needn't be a level. Weight in a distant band can pull a mark far out, and the centre too.", "Densities of states are of both spins, and are converged to about 5%, except beside narrow peaks and in dips. Those at the Fermi level are averaged over about 0.1 eV, so beside a steep edge they take in its tail.", "These states are calculated without spin–orbit coupling, which would split Au 5d."], "caution": "Some of these results are doubtful; see the notes after them.", "values": {"filled_shells": {"Ag 4d": {"electrons_per_atom": 9.9, "centre_eV": -5.05, "lower_mark_eV": -6.4, "upper_mark_eV": -3.7}, "Au 5d": {"electrons_per_atom": 9.8, "centre_eV": -4.68, "lower_mark_eV": -6.5, "upper_mark_eV": -3.1}, "Zn 3d": {"electrons_per_atom": 10.0, "centre_eV": -7.76, "lower_mark_eV": -8.2, "upper_mark_eV": -7.0}}, "states_at_the_fermi_level_per_eV_per_atom": 0.25, "mean_states_per_eV_per_atom_in_ranges_from_the_fermi_level": {"−1.5 to 0 eV": 0.28, "−0.3 to 0 eV": 0.25, "0 to 0.3 eV": 0.26, "0 to 1.5 eV": 0.23}, "shares_at_the_fermi_level_percent": {"Ag 4d": 8, "Au 5d": 3, "Zn 3d": 1, "the rest": 88}, "states_at_the_fermi_level_per_eV_per_atom_of_its_element": {"Ag 4d": 0.04, "Au 5d": 0.067, "Zn 3d": 0.004}}, "structure": {"cell": {"a": 2.864, "b": 4.273, "c": 10.574}, "sites": [["Ag", "1a", 0, 0, 0], ["Ag", "1b", 0, 0.5, 0.3308], ["Ag", "1c", 0.5, 0, 0.4803], ["Ag", "1d", 0.5, 0.5, 0.8491], ["Au", "1a", 0, 0, 0.7257], ["Zn", "1b", 0, 0.5, 0.5869], ["Zn", "1c", 0.5, 0, 0.231], ["Zn", "1d", 0.5, 0.5, 0.0986]], "relaxed_in": "r²SCAN", "starting_structure": "a calculated one from the Alexandria database"}, "ground_state": {"method": "r²SCAN", "program": "our DFT code", "energy_above_hull_meV_per_atom": 41, "magnetic_order": "none"}, "notes_on_the_results": {"notes": ["Within 1.5 eV of the Fermi level the density of states, per eV and atom and averaged over about 0.1 eV, is highest (0.30) at −0.80 eV. Within 1.5 eV of the Fermi level it is lowest (0.20) at +1.05 eV.", "The rest of the states lies in shells that aren't named, such as most elements' outer s, or in no orbital, as between the atoms. At the Fermi level it is so large that the named shells are a poor description. Most metals' empty p shells aren't projected on, so their neighbours' counts and shares take in part of that weight."]}, "run_times": {"this_property": ["Our DFT code, r²SCAN single point with density of states (8 atoms, 384 k-points, 2,415-point k-mesh for the density of states): 40 s on 16 vCPUs (AMD EPYC)."]}}